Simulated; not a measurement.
{"title": "Selective deposition: MoCl₅ [molybdenum pentachloride] on a layer of the inhibitor OctPO₃H₂ [octylphosphonic acid] on bare TiN(100)", "layer": {"each_molecule_binds_by": "OctPO₃H₂ → PC₈H₁₈O₃* + ½ H₂", "molecules_in_the_full_cell": 9, "molecules_per_nm2": 5.0, "note": "The layer is taken as given here, whether or not it would form and last at a process's temperature."}, "notation": "A star marks what is bound to the surface, and an inhibitor's group is written as its formula in square brackets.", "series": [{"series": "Selective deposition: MoCl₅ [molybdenum pentachloride] on a layer of OctPO₃H₂ [octylphosphonic acid] on each surface", "what_changes": "the surface"}, {"series": "Selective deposition: each precursor on a layer of OctPO₃H₂ [octylphosphonic acid] on bare TiN(100)", "what_changes": "the precursor"}, {"series": "Selective deposition: MoCl₅ [molybdenum pentachloride] on a layer of each inhibitor on bare TiN(100)", "what_changes": "the inhibitor"}], "method": {"slab": "The slab was cut from the bulk crystal, with 4 atomic layers. The lowest 2 are held at the bulk's places. Its pattern was then repeated in a wider cell. Learned potentials proposed the layer's packing. For this record DFT relaxed all but the 80 held atoms of the slab's 430 (Ti₈₀P₉C₇₂H₁₆₂N₈₀O₂₇), in a periodic cell of 13.36 by 13.36 Å at 90° (1.78 nm²) that is 35 Å high. Those atoms and that height are the full layer's.", "dft": "Plane-wave PAW DFT, with a cutoff of 540 eV (around which the plane waves fade out), a 2×2 mesh of k-points shifted from Γ by 0.5 and 0.5 of a step, Gaussian smearing of 0.2 eV and a dipole correction. Each gas is one molecule in a box, at the same cutoff. Structures were converged on r²SCAN+rVV10's own forces, to 0.05 eV/Å, or at worst 0.1, unless a doubt says otherwise, by our optimiser, in which a learned potential only chooses the next point. Each energy is then a single point with a search for lower electronic states, magnetic ones included. The values in optB88-vdW and rev-vdW-DF2 are such single points on r²SCAN+rVV10's structures, and not those methods' own minima or saddles.", "search": "The structures were proposed by the potential PET-MAD (PET-MAD-S 1.6, learned from r²SCAN without spin), with D3(BJ) added. For binding, the whole precursor was dropped on the layer from up to 28 starts, and the lowest were briefly annealed with the layer. A reaction's own start counts as bound too, unless the potential's way in to it has a hump that would hinder it. A lower start behind such a hump is noted, or listed as a reaction if it binds by over 1.8 eV. Each search's energies count from the lowest, in DFT, of a few forms of the layer alone, among them any lower one that it had itself made. These reactions were searched, unless a note says otherwise: the sort that is fastest on the clean face and up to two others, at the roomiest places that the layer leaves, and the likeliest of a few sorts of attack on the inhibitor. For each, the precursor was lowered into the layer from up to 28 starts, held with its bonds half made, and annealed. The lowest structures were climbed to saddles, or scanned along those bonds. Where the top was low, the precursor was also drawn back out by stages, to look for a higher point on its way in. DFT then converged the best path's top and its products, but didn't follow the path between them. A saddle has a negative curvature in DFT along the reacting bonds, and may have soft unstable motions besides. Where none was reached, the top is a structure that springs held, without the springs' energy, which can lie above or below the true saddle. Where the way in has a top too, the values are for the one whose free energy at 500 K is estimated to be higher, and each rate takes whichever is higher by its own method and temperature. Where DFT's top came out low enough for the way in to matter, that way was searched again, and its hump is given if DFT has it over 0.1 eV above the top. A second learned potential also annealed some of the best structures, and its structure is used where DFT found that clearly lower. Where that had lowered a saddle much, its products were also relaxed from there, and are given if they're clearly lower. A lower pose or path, or another reaction altogether, may exist.", "warnings": "The optimiser's points go through the program's interface for dynamics, which can warn of a trajectory's energy whenever the search jumps to an unrelated structure. A real change of electronic state at a given structure shows against its single point, and is then listed as a doubt.", "states": "All of these are r²SCAN+rVV10's, unless a key names another method. An atom's number is its place in the cell, and a bonded neighbour is any atom within about 1.3 times the sum of the covalent radii, which at a saddle can be a mere contact. Energies count from the surface before the step, with any arriving gas far away. Atoms' moments are Hirshfeld's. The dipole is the whole cell's, and is positive where its positive end is on top. The room above a site is the mean distance to the inhibitors' nearest heavy atom from points 1.5, 3 and 4.5 Å above it, each counted up to 6 Å. Positions are those of the precursor and the atoms that hold it, with the vacuum along +z.", "rates": "Rates are by transition-state theory, from each named method's energies on r²SCAN+rVV10's structures, with a value for each temperature. The spread is the range of the methods' logarithms. rev-vdW-DF2 and optB88-vdW are close kin, so their agreement shows little. Gases are ideal, with their translation, rigid rotation, symmetry number and spin. Vibrations from the clean face are r²SCAN+rVV10's harmonic ones for the same sort of state without the inhibitor, so they leave out any entropy that crowding takes. Estimated vibrations come from a rule of ours, which turns a gas's rigid motions into soft vibrations and is fitted to calculated ones, so their prefactors are only typical ones. On 919 calculated states, most of them outside that fit, it misses the free energy's thermal part by 12% on average (about 13-fold in a rate at 280 °C), and by far more with bulky ligands, so it's shifted to match a like calculated state where there is one. Every site is taken to cover 0.2 nm², to match the calculated one, to ignore its neighbours and to trap each molecule that strikes it while it's empty. Desorption follows from that by detailed balance. “At once” marks a constant over kT/h, about 10¹³ s⁻¹, where this theory fails and no spread is given. A reaction's rate is how fast an unreacted site is converted for good, if that were its only reaction. A product can fall back until its by-product leaves, or until a further step uses it up, which is assumed to take a second. Only the time that a site spends unreacted is counted, so a rate can exceed that step's. The rate includes the wait for a molecule, so it can't exceed the collisions, and methods that all reach that limit may still differ on the barrier. Tunnelling, other conformers and a weakly bound molecule's free gliding are left out, so the spread isn't the whole error. These are single steps on an ideal face, and not rates of growth."}, "known_errors": ["This method's transition states missed our check against measurements: r²SCAN+rVV10 put 18 of 19, mostly of small molecules on silicon and metals, lower against the gas than experiments do, and was off by 0.38 eV on average (76% of their mean size, or 3.7 decades in a rate at 250 °C), and rev-vdW-DF2 by 0.30 eV (59%). A second check judged r²SCAN+rVV10's mean errors by pass marks that we fixed beforehand. Its measurements are mostly of small molecules, and its desorptions mostly of weakly bound ones, near 200 K. The 55 free-energy barriers to desorption from metals were 22% off, mostly too high, which passes, but is no better than guessing one value for all (rev-vdW-DF2 was 30% off, mostly too low, and misses). Without Au and Ag r²SCAN+rVV10's error is 32%, which would miss. The 31 on bare oxides and graphite were 18% off, which passes (rev-vdW-DF2 was 29% off, and misses). The 20 prefactors of desorption were 1.5 decades off, mostly too high, which only just passes, but is no better than guessing one value for all. The 16 free-energy barriers to a first reaction on metals were 26% off, mostly too low, which misses (rev-vdW-DF2 was 26% off, mostly too low, and misses). The 14 free-energy barriers to a layer's decomposition on metals were 51% off, mostly too high, which misses, and is no better than guessing one value for all (rev-vdW-DF2 was 50% off, and misses). The worst was four times too high, in a perfect layer that left its fragments no free site, and 3 more layers gave no value. The 10 chances that a precursor reacts at a collision were 4.2 decades off, too high in 8, which misses, and is no better than guessing one value for all (rev-vdW-DF2 was 4.0 decades off, too high in 8, and misses). About half of those references are our estimates from the dose that saturates a face, whereas the calculation is for its best site. The 12 chances that H₂ or CH₄ reacts at a collision with a metal were 1.6 decades off, too high in 12, which passes (rev-vdW-DF2 was 1.0 decades off, too high in 10, and passes). The 43 full layers' densities were 27% off, which misses. On metals the outcome was right for 42 of 43 molecules that react on heating, and 18 of 27 that leave whole, which misses. Another 5 of its slowest cases hadn't ended. No rate was checked for a precursor of Mo, Ru or Hf, on a native oxide, or for any precursor on a layer.", "The layer is one packing in a small periodic cell, on an ideal slab, and a missing molecule repeats in every cell. A real layer has a range of gaps, and boundaries and dirt, and can spread aside to make room. A co-reactant can also change it, as by hydrolysing a silane's remaining ligands. So these numbers don't say whether a real film grows. No barrier in a layer has been checked against a measurement.", "Forty cases on layers were searched again, from another seed and with twice the effort. In r²SCAN+rVV10, 76 bound states moved by 0.06 eV on average (5% of the binding), and three were lower by 0.2 to 0.9 eV. 126 reactions' tops moved by 0.15 eV (13% of their mean distance from the gas's level): 12 were lower by 0.2 to 1.3 eV, and 14 higher by 0.2 to 1.0. So the fastest rate at 250 °C moved over a hundredfold on 17 of 75 faces. Both searches share their potentials and their rules for sites, and can miss the same path.", "Outside the rates, energies are electronic ones, extrapolated to no smearing, with no zero-point, thermal or entropy terms and no spin–orbit coupling. They hold for this slab and coverage, and the slab's size wasn't varied for this case.", "These are calculated steps on ideal slabs, and no forecast of whether or where a film grows, even where the methods agree. A rule that we built on such steps called 22 of 50 published cases of selective deposition rightly (44%), where always saying “no selectivity” gets 25."], "on_the_full_layer": {"the_layer_alone": {"room_above_the_roomiest_site_Å": 2.4, "work_function_eV": 3.11, "dipole_e_Å": -0.62}, "binding": {"doubts": ["Some of these results are doubtful; see the notes after them."], "value": {"quantity": "adsorption energy of the whole precursor, which is negative where it binds", "eV": {"r²SCAN+rVV10": -1.25, "optB88-vdW": -1.12, "rev-vdW-DF2": -0.87}, "agreement": "The slab's 3 methods with dispersion agree on the sign, and span 0.38 eV, or 30% of r²SCAN+rVV10's value."}, "held_by": "the charge that it has traded with the surface, with no bond or hydrogen bond, going by distances", "shortest_distances_Å": {"its Cl to an inhibitor's H": 2.84}, "height_of_its_Mo_above_the_undisturbed_layer's_highest_heavy_atom_Å": 1.9, "bader_charge_of_the_bound_molecule_e": -0.47, "notes_on_the_results": {"doubts": ["The bound precursor is partly or wholly an ion, with no bond to the face or the layer. Such ions repel, so this binding holds only for about one to a cell, and doesn't show that they would fill the sites. No hybrid checked that transfer of charge, which semilocal functionals tend to overstate."]}}, "reactions": [{"sort": "scission of its Mo–Cl bond", "equation": "MoCl₅ → MoCl₄* + Cl*", "outcome": "DFT converged a saddle. On the way in between the inhibitors, the potential found no hump that lay above both its own top of the reaction and a level 1.1 eV under the gas.", "doubts": ["Some of these results are doubtful; see the notes after them."], "values": [{"quantity": "energy of the saddle, from the layer and the gas apart", "eV": {"r²SCAN+rVV10": -0.42, "optB88-vdW": 0.04, "rev-vdW-DF2": 0.44}, "agreement": "The slab's 3 methods with dispersion disagree on the sign, and span 0.86 eV, or 205% of r²SCAN+rVV10's value."}, {"quantity": "barrier, from the bound precursor to the saddle", "eV": {"r²SCAN+rVV10": 0.83, "optB88-vdW": 1.16, "rev-vdW-DF2": 1.31}, "agreement": "The slab's 3 methods with dispersion span 0.48 eV, or 58% of r²SCAN+rVV10's value."}, {"quantity": "that top less the same reaction's on the clean face, each from its own reactants apart, in its own cell and at its own best site, which needn't be the same one", "eV": {"r²SCAN+rVV10": 5.21, "optB88-vdW": 5.11, "rev-vdW-DF2": 5.27}, "agreement": "The slab's 3 methods with dispersion agree on the sign, and span 0.16 eV, or 3% of r²SCAN+rVV10's value."}, {"quantity": "reaction energy with all the products on the surface, from the layer and the gas apart", "eV": {"r²SCAN+rVV10": -2.18, "optB88-vdW": -1.73, "rev-vdW-DF2": -1.35}, "agreement": "The slab's 3 methods with dispersion agree on the sign, and span 0.83 eV, or 38% of r²SCAN+rVV10's value."}], "states": [{"state": "the reaction's top", "energy_eV": -0.42, "lengths_Å": {"Mo431–Cl435": 3.01, "Cl435–Ti137": 2.92}, "height_of_its_Mo_above_the_undisturbed_layer's_highest_heavy_atom_Å": -6.8, "bonded_neighbours_Å": {"Ti137": "N117 2.06, N142 2.10, N154 2.10, N158 2.11, N155 2.12, Cl435 2.92", "Mo431": "Cl432 2.26, Cl436 2.28, Cl433 2.30, Cl434 2.31", "Cl435": "Ti137 2.92"}, "bader_charges_e": {"Ti137": 1.92, "Mo431": 1.73, "Cl435": -0.7}, "moments_muB": {"cell": 2.55, "Ti137": 0.01, "Mo431": 2.03, "Cl435": 0.01}, "work_function_eV": 4.42, "dipole_e_Å": -1.91}, {"state": "the products on the surface", "energy_eV": -2.18, "lengths_Å": {"Mo431–Cl435": 10.83, "Cl435–Ti137": 2.45}, "height_of_its_Mo_above_the_undisturbed_layer's_highest_heavy_atom_Å": 0.5, "bonded_neighbours_Å": {"Ti137": "N155 2.11, N158 2.11, N142 2.11, N117 2.12, N154 2.12, Cl435 2.45", "Mo431": "Cl433 2.25, Cl432 2.26, Cl434 2.28, Cl436 2.30", "Cl435": "Ti137 2.45"}, "bader_charges_e": {"Ti137": 1.95, "Mo431": 1.78, "Cl435": -0.67}, "moments_muB": {"cell": 2.29, "Ti137": 0.0, "Mo431": 1.79, "Cl435": 0.0}, "work_function_eV": 4.66, "dipole_e_Å": -2.16}], "positions_Å": {"the reaction's top": "N117 9.34 8.01 10.27; Ti137 9.32 8.00 12.32; N142 8.68 6.00 12.31; N154 7.33 8.68 12.32; N155 10.02 10.00 12.29; N158 11.34 7.36 12.32; Mo431 8.40 7.30 18.08; Cl432 10.27 8.26 18.92; Cl433 7.70 6.64 20.17; Cl434 7.00 9.12 17.83; Cl435 8.47 7.64 15.09; Cl436 9.11 5.20 17.57"}, "notes_on_the_results": {"doubts": ["Its saddle wasn't followed down to the reactants and the products.", "Its product is a neutral MoCl₄ with no bond to the face or the layer, which could desorb. That wasn't calculated, so its rate isn't that of anything's staying, and leaves out any escape before that product falls back."]}}, {"sort": "an attack at the inhibitor's own O–H", "equation": "[C₈H₁₇O₃P]H* + MoCl₅ → [C₈H₁₇O₃P]MoCl₄* + HCl"}], "rates": {"celsius": [250, 400, 550], "gas_pressure_Pa": 10, "log10_collisions_with_a_site_per_second": [4.1, 4.1, 4.0], "the_whole_molecule": {"vibrations": "estimated", "entropy_of_adsorption_J_per_mol_K_at_400_C_and_1_bar": -172, "desorption": {"log10_prefactor_per_second_at_400_C": 16.8, "arrhenius_activation_energy_eV_at_400_C": {"r²SCAN+rVV10": 1.11, "rev-vdW-DF2": 0.73, "optB88-vdW": 0.98}, "log10_rate_constant_per_second": {"r²SCAN+rVV10": [6.2, 8.6, 10.1], "rev-vdW-DF2": [9.8, 11.4, 12.4], "optB88-vdW": [7.4, 9.5, 10.8], "spread": [3.6, 2.8, 2.3]}}, "log10_share_of_sites_taken_if_it_did_not_react": {"r²SCAN+rVV10": [-2.0, -4.5, -6.0], "rev-vdW-DF2": [-5.7, -7.3, -8.3], "optB88-vdW": [-3.3, -5.4, -6.8], "spread": [3.7, 2.8, 2.3]}}, "reactions": [{"equation": "MoCl₅ → MoCl₄* + Cl*", "note": "By r²SCAN+rVV10 at 550 °C its product mostly falls back, so its rate rests on the assumed further step, and would be higher if that is quicker.", "vibrations": "from the clean face and estimated", "over_its_transition_state_from_the_bound_molecule": {"log10_prefactor_per_second_at_400_C": 10.8, "arrhenius_activation_energy_eV_at_400_C": {"r²SCAN+rVV10": 0.83, "rev-vdW-DF2": 1.31, "optB88-vdW": 1.16}, "log10_rate_constant_per_second": {"r²SCAN+rVV10": [2.8, 4.6, 5.7], "rev-vdW-DF2": [-1.8, 1.0, 2.8], "optB88-vdW": [-0.4, 2.1, 3.7], "spread": [4.6, 3.6, 2.9]}}, "log10_reverse_rate_constant_per_second": {"r²SCAN+rVV10": [-4.3, -0.5, 1.9], "rev-vdW-DF2": [-4.5, -0.7, 1.8], "optB88-vdW": [-4.4, -0.6, 1.8], "spread": [0.2, 0.2, 0.1]}, "log10_rate_of_first_reaching_its_product_per_site_per_second": {"r²SCAN+rVV10": [0.8, 0.1, -0.3], "rev-vdW-DF2": [-7.5, -6.3, -5.6], "optB88-vdW": [-3.7, -3.4, -3.1], "spread": [8.3, 6.4, 5.3]}, "log10_rate_per_site_per_second_if_it_were_the_only_reaction": {"r²SCAN+rVV10": [0.8, 0.0, -2.2], "rev-vdW-DF2": [-7.5, -6.4, -7.3], "optB88-vdW": [-3.7, -3.5, -5.0], "spread": [8.3, 6.4, 5.1]}}, {"equation": "[C₈H₁₇O₃P]H* + MoCl₅ → [C₈H₁₇O₃P]MoCl₄* + HCl, where the inhibitor's group is in square brackets", "vibrations": "estimated", "over_its_transition_state_from_the_bound_molecule": {"log10_prefactor_per_second_at_400_C": 10.8, "arrhenius_activation_energy_eV_at_400_C": {"r²SCAN+rVV10": 0.83, "rev-vdW-DF2": 1.78, "optB88-vdW": 1.62}, "log10_rate_constant_per_second": {"r²SCAN+rVV10": [2.8, 4.6, 5.7], "rev-vdW-DF2": [-6.4, -2.5, -0.1], "optB88-vdW": [-4.8, -1.4, 0.8], "spread": [9.2, 7.1, 5.8]}}, "log10_reverse_rate_constant_per_second": {"r²SCAN+rVV10": [1.0, 3.7, 5.5], "rev-vdW-DF2": [-0.4, 2.6, 4.6], "optB88-vdW": [-1.0, 2.2, 4.2], "spread": [2.0, 1.5, 1.3]}, "desorption_of_its_by_product": {"log10_prefactor_per_second_at_400_C": 16.7, "arrhenius_activation_energy_eV_at_400_C": {"r²SCAN+rVV10": 0.54, "rev-vdW-DF2": 0.53, "optB88-vdW": 0.65}, "log10_rate_constant_per_second": {"r²SCAN+rVV10": [11.4, 12.6, "at once"], "rev-vdW-DF2": [11.5, 12.7, "at once"], "optB88-vdW": [10.4, 11.8, 12.7], "spread": [1.1, 0.9, null]}}, "log10_chance_that_a_colliding_molecule_reacts_before_it_leaves": {"r²SCAN+rVV10": [-3.4, -4.0, -4.4], "rev-vdW-DF2": [-16.2, -13.9, -12.5], "optB88-vdW": [-12.3, -10.9, -10.0], "spread": [12.8, 9.9, 8.1]}, "log10_rate_per_site_per_second_if_it_were_the_only_reaction": {"r²SCAN+rVV10": [0.7, 0.1, -0.3], "rev-vdW-DF2": [-12.0, -9.9, -8.4], "optB88-vdW": [-8.1, -6.8, -6.0], "spread": [12.7, 10.0, 8.1]}}]}}, "on_the_layer_with_one_molecule_missing": {"the_layer_alone": {"room_above_the_roomiest_site_Å": 2.5, "work_function_eV": 3.03, "dipole_e_Å": -0.53}, "binding": {"doubts": ["Some of these results are doubtful; see the notes after them."], "value": {"quantity": "adsorption energy of the whole precursor, which is negative where it binds", "eV": {"r²SCAN+rVV10": -1.58, "optB88-vdW": -1.62, "rev-vdW-DF2": -1.25}, "agreement": "The slab's 3 methods with dispersion agree on the sign, and span 0.37 eV, or 23% of r²SCAN+rVV10's value."}, "held_by": "the charge that it has traded with the surface, with no bond or hydrogen bond, going by distances", "shortest_distances_Å": {"its Cl to an inhibitor's H": 2.7}, "height_of_its_Mo_above_the_undisturbed_layer's_highest_heavy_atom_Å": -0.2, "bader_charge_of_the_bound_molecule_e": -0.58, "notes_on_the_results": {"doubts": ["The bound precursor is partly or wholly an ion, with no bond to the face or the layer. Such ions repel, so this binding holds only for about one to a cell, and doesn't show that they would fill the sites. No hybrid checked that transfer of charge, which semilocal functionals tend to overstate."]}}, "reactions": [{"sort": "scission of its Mo–Cl bond", "equation": "MoCl₅ → MoCl₄* + Cl*"}, {"sort": "an attack at the inhibitor's own O–H", "equation": "[C₈H₁₇O₃P]H* + MoCl₅ → [C₈H₁₇O₃P]MoCl₄* + HCl", "outcome": "DFT converged a saddle. On the way in between the inhibitors, the potential found no hump that lay above both its own top of the reaction and a level 1.1 eV under the gas.", "doubts": ["Some of these results are doubtful; see the notes after them."], "values": [{"quantity": "energy of the saddle, from the layer and the gas apart", "eV": {"r²SCAN+rVV10": -0.53, "optB88-vdW": 0.12, "rev-vdW-DF2": 0.54}, "agreement": "The slab's 3 methods with dispersion disagree on the sign, and span 1.07 eV, or 202% of r²SCAN+rVV10's value."}, {"quantity": "barrier, from the bound precursor to the saddle", "eV": {"r²SCAN+rVV10": 1.05, "optB88-vdW": 1.74, "rev-vdW-DF2": 1.79}, "agreement": "The slab's 3 methods with dispersion span 0.74 eV, or 70% of r²SCAN+rVV10's value."}, {"quantity": "reaction energy with all the products on the surface, from the layer and the gas apart", "eV": {"r²SCAN+rVV10": -1.46, "optB88-vdW": -0.9, "rev-vdW-DF2": -0.44}, "agreement": "The slab's 3 methods with dispersion agree on the sign, and span 1.02 eV, or 70% of r²SCAN+rVV10's value."}, {"quantity": "reaction energy with its last product in the gas, from the layer and the gas apart", "eV": {"r²SCAN+rVV10": -0.98, "optB88-vdW": -0.4, "rev-vdW-DF2": -0.02}, "agreement": "The slab's 3 methods with dispersion agree on the sign, and span 0.96 eV, or 98% of r²SCAN+rVV10's value."}], "states": [{"state": "the reaction's top", "energy_eV": -0.53, "lengths_Å": {"H400–Cl402": 1.56, "Mo401–O382": 2.38, "O382–H400": 1.16, "Mo401–Cl402": 3.16}, "height_of_its_Mo_above_the_undisturbed_layer's_highest_heavy_atom_Å": -8.3, "bonded_neighbours_Å": {"O382": "H400 1.16, P379 1.55, Mo401 2.38", "H400": "O382 1.16, Cl402 1.56", "Mo401": "Cl406 2.32, Cl404 2.32, Cl405 2.37, Cl403 2.45, O382 2.38", "Cl402": "H400 1.56"}, "bader_charges_e": {"O382": -1.48, "H400": 0.56, "Mo401": 1.69, "Cl402": -0.63}, "moments_muB": {"cell": 2.97, "O382": 0.03, "H400": 0.0, "Mo401": 2.38, "Cl402": 0.0}, "work_function_eV": 4.4, "dipole_e_Å": -1.89}, {"state": "the products on the surface", "energy_eV": -1.46, "lengths_Å": {"H400–Cl402": 1.32, "Mo401–O382": 2.09, "O382–H400": 3.29, "Mo401–Cl402": 4.51}, "height_of_its_Mo_above_the_undisturbed_layer's_highest_heavy_atom_Å": -8.6, "bonded_neighbours_Å": {"O382": "P379 1.54, Mo401 2.09", "H400": "Cl402 1.32", "Mo401": "O382 2.09, O381 2.41, Cl405 2.35, Cl406 2.36, Cl404 2.42, Cl403 2.62", "Cl402": "H400 1.32"}, "bader_charges_e": {"O382": -1.45, "H400": 0.37, "Mo401": 1.75, "Cl402": -0.42}, "moments_muB": {"cell": 2.88, "O382": 0.06, "H400": 0.0, "Mo401": 2.43, "Cl402": 0.01}, "work_function_eV": 4.43, "dipole_e_Å": -1.92}, {"state": "the surface without what leaves", "energy_eV": -0.98, "lengths_Å": {"Mo401–O382": 2.09}, "height_of_its_Mo_above_the_undisturbed_layer's_highest_heavy_atom_Å": -8.6, "bonded_neighbours_Å": {"O382": "P379 1.54, Mo401 2.09", "Mo401": "O382 2.09, O381 2.41, Cl406 2.35, Cl405 2.36, Cl404 2.38, Cl403 2.62"}, "bader_charges_e": {"O382": -1.45, "Mo401": 1.75}, "moments_muB": {"cell": 2.85, "O382": 0.06, "Mo401": 2.38}, "work_function_eV": 4.19, "dipole_e_Å": -1.68}], "notes_on_the_results": {"doubts": ["Its saddle wasn't followed down to the reactants and the products."]}}], "note_on_the_rates": "They have each molecule wait as the bound ion, whose coverage isn't known. For the gas meeting an empty site, which is an upper limit, the fastest has a log10 rate of 3.9 per site per second at 250 °C in r²SCAN+rVV10.", "rates": {"celsius": [250, 400, 550], "gas_pressure_Pa": 10, "log10_collisions_with_a_site_per_second": [4.1, 4.1, 4.0], "the_whole_molecule": {"vibrations": "estimated", "entropy_of_adsorption_J_per_mol_K_at_400_C_and_1_bar": -172, "desorption": {"log10_prefactor_per_second_at_400_C": 16.8, "arrhenius_activation_energy_eV_at_400_C": {"r²SCAN+rVV10": 1.43, "rev-vdW-DF2": 1.11, "optB88-vdW": 1.47}, "log10_rate_constant_per_second": {"r²SCAN+rVV10": [3.0, 6.1, 8.1], "rev-vdW-DF2": [6.2, 8.6, 10.1], "optB88-vdW": [2.6, 5.8, 7.8], "spread": [3.6, 2.8, 2.3]}}, "log10_share_of_sites_taken_if_it_did_not_react": {"r²SCAN+rVV10": [0.0, -2.1, -4.0], "rev-vdW-DF2": [-2.0, -4.5, -6.0], "optB88-vdW": [0.0, -1.7, -3.8], "spread": [2.0, 2.8, 2.2]}}, "reactions": [{"equation": "MoCl₅ → MoCl₄* + Cl*"}, {"equation": "[C₈H₁₇O₃P]H* + MoCl₅ → [C₈H₁₇O₃P]MoCl₄* + HCl, where the inhibitor's group is in square brackets", "vibrations": "estimated", "over_its_transition_state_from_the_bound_molecule": {"log10_prefactor_per_second_at_400_C": 10.8, "arrhenius_activation_energy_eV_at_400_C": {"r²SCAN+rVV10": 0.99, "rev-vdW-DF2": 1.73, "optB88-vdW": 1.68}, "log10_rate_constant_per_second": {"r²SCAN+rVV10": [1.2, 3.3, 4.7], "rev-vdW-DF2": [-5.9, -2.2, 0.2], "optB88-vdW": [-5.4, -1.8, 0.5], "spread": [7.1, 5.5, 4.5]}}, "log10_reverse_rate_constant_per_second": {"r²SCAN+rVV10": [3.8, 5.9, 7.2], "rev-vdW-DF2": [3.3, 5.5, 6.9], "optB88-vdW": [2.9, 5.2, 6.7], "spread": [0.9, 0.7, 0.5]}, "desorption_of_its_by_product": {"log10_rate_constant_per_second": {"r²SCAN+rVV10": [13.0, "at once", "at once"], "rev-vdW-DF2": ["at once", "at once", "at once"], "optB88-vdW": [12.8, "at once", "at once"]}}, "log10_chance_that_a_colliding_molecule_reacts_before_it_leaves": {"r²SCAN+rVV10": [-1.8, -2.8, -3.4], "rev-vdW-DF2": [-12.1, -10.8, -9.9], "optB88-vdW": [-8.1, -7.7, -7.3], "spread": [10.3, 8.0, 6.5]}, "log10_rate_per_site_per_second_if_it_were_the_only_reaction": {"r²SCAN+rVV10": [1.2, 1.3, 0.7], "rev-vdW-DF2": [-8.0, -6.7, -5.9], "optB88-vdW": [-5.5, -3.6, -3.3], "spread": [9.2, 8.0, 6.6]}}]}}, "run_times": ["annealing of the layer with the learned potential PET-MAD and D3(BJ), 2 runs (400 to 430 atoms): 863 to 1,379 s each on 32 vCPUs (AMD EPYC).", "search for the precursor's poses on the layer with the learned potential PET-MAD and D3(BJ), 2 runs (406 to 436 atoms): 1,032 to 1,553 s each on 32 vCPUs (Intel Xeon).", "search for the precursor's reaction in the layer with the learned potential PET-MAD and D3(BJ), 4 runs (406 to 436 atoms): 4,264 to 5,678 s each on 32 vCPUs (AMD EPYC, Intel Xeon).", "r²SCAN+rVV10 relaxation of a molecule in the DFT code, with the learned potential PET-MAD choosing the steps, 2 runs (2 to 6 atoms): 15 to 104 s each on 8 vCPUs (AMD EPYC).", "r²SCAN+rVV10 single point of a molecule in the DFT code, with a search for lower electronic states, 2 runs (2 to 6 atoms): 16 to 59 s each on 8 vCPUs (AMD EPYC).", "r²SCAN+rVV10 relaxation, with the learned potential PET-MAD choosing the steps, 14 runs (404 to 436 atoms): 473 to 3,159 s each on 60 vCPUs (AMD EPYC, Intel Xeon).", "anneals by molecular dynamics, and relaxations with a learned potential, and not DFT, 8 runs (406 to 436 atoms): 121 to 261 s each on one shared H100.", "r²SCAN+rVV10 single point, with a search for lower electronic states, 14 runs (404 to 436 atoms): 531 to 1,336 s each on 60 vCPUs (AMD EPYC).", "r²SCAN+rVV10 relaxation, with the learned potential PET-MAD choosing the steps, 8 runs (400 to 430 atoms): 128 to 2,187 s each on 32 vCPUs (AMD EPYC, Intel Xeon).", "r²SCAN+rVV10 single point, with a search for lower electronic states, 2 runs (400 to 430 atoms): 2,201 to 2,787 s each on 32 vCPUs (Intel Xeon).", "r²SCAN+rVV10 search for a saddle in the DFT code, with the learned potential PET-MAD choosing the steps, 8 runs (406 to 436 atoms): 1,676 to 6,210 s each on 60 vCPUs (AMD EPYC).", "rev-vdW-DF2 single point, with a search for lower electronic states, 2 runs (400 to 430 atoms): 370 to 437 s each on 32 vCPUs (AMD EPYC).", "optB88-vdW single point, with a search for lower electronic states, 2 runs (400 to 430 atoms): 557 to 1,088 s each on 32 vCPUs (AMD EPYC, Intel Xeon).", "rev-vdW-DF2 single point of a molecule in the DFT code, with a search for lower electronic states, 2 runs (2 to 6 atoms): 15 to 35 s each on 8 vCPUs (AMD EPYC).", "optB88-vdW single point of a molecule in the DFT code, with a search for lower electronic states, 2 runs (2 to 6 atoms): 11 to 36 s each on 8 vCPUs (AMD EPYC).", "rev-vdW-DF2 single point, with a search for lower electronic states, 14 runs (404 to 436 atoms): 391 to 1,009 s each on 60 vCPUs (AMD EPYC, Intel Xeon).", "optB88-vdW single point, with a search for lower electronic states, 14 runs (404 to 436 atoms): 405 to 1,315 s each on 60 vCPUs (AMD EPYC, Intel Xeon).", "search for the precursor's way in between the inhibitors with the learned potential PET-MAD and D3(BJ), 6 runs (406 to 436 atoms): 1,138 to 3,138 s each on 32 vCPUs (AMD EPYC).", "r²SCAN+rVV10 held relaxation, with the learned potential PET-MAD choosing the steps, 2 runs (406 to 436 atoms): 807 to 1,049 s each on 60 vCPUs (AMD EPYC, Intel Xeon)."]}